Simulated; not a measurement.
{"formula": "CrS2", "space_group": "P6_3/mmc", "property": "relaxed structure and formation energy", "method": {"name": "r²SCAN+rVV10", "program": "dft", "known_error": "On layered crystals in our tests, it missed measured formation enthalpies by 0.08 eV per atom and volumes by 1.9% on average. Its competing phases and elements may have used any of our builds. Put on one zero, their energies agreed within 0.13 meV per atom in nine of ten, but about one magnetic run in fifty ended in another state."}, "notes": ["A learned potential took the relaxation's first steps, and DFT finished it. No distortion of lower symmetry was looked for, except any that an order of spins or orbitals brings, so the crystal may be unstable against one.", "The hull is built from a list of measured and predicted phases of these elements, in the same method. Most of those were relaxed by a learned potential and then loosely by DFT, which in a few left the potential's cell as it was.", "In our tests the cohesive energies of 22 transition metals missed by 0.4 eV per atom on average, and a compound carries its elements' errors in proportion.", "The formation energy is relative to antiferromagnetic bcc Cr and orthorhombic S₈.", "Its gap is called direct or indirect in the zone of the magnetic cell, which is 4 times as large as the crystal's primitive cell and folds its bands.", "Without a U, the gap in r²SCAN+rVV10 of a compound with moments on an open d shell can be several times too narrow.", "r²SCAN+rVV10 can choose the wrong magnetic order, or give one to a crystal that really has none."], "caution": "Some of these results are doubtful; see the notes after them.", "values": {"formation_energy_eV_per_atom": -0.704, "energy_above_hull_meV_per_atom": 179, "cohesive_energy_eV_per_atom": 4.0, "band_gap_eV": 0.7, "gap_is_direct": false, "least_direct_gap_eV": 0.81, "density_g_per_cm3": 3.78, "volume_Å3_per_atom": 17.0, "magnetic_order": "antiferromagnetic", "kind_of_order_is_decided_in_this_method": true, "net_moment_μB_per_formula_unit": 0.0, "dimensions_of_bonding": 2, "is_polar": false, "nearest_neighbours_Å": {"Cr–S": 2.31}, "neighbours": {"Cr": "6 S at 2.31 Å [CrS₆ trigonal prism]", "S": "3 Cr at 2.31 Å"}, "shortest_distances_of_other_pairs_Å": {"Cr–Cr": 3.11}, "lowest_mixture_of_other_formulas": [{"formula": "Cr2S3", "space_group": "R-3", "share_of_atoms": 0.833, "formation_energy_eV_per_atom": -1.059, "structure_is_from": "the Materials Project"}, {"formula": "S", "share_of_atoms": 0.167}], "energy_above_that_mixture_meV_per_atom": 179}, "structure": {"cell": {"a": 3.113, "c": 12.157}, "sites": [["Cr", "2b", 0, 0, 0.25], ["S", "4f", "1/3", "2/3", 0.1305]], "relaxed_in": "r²SCAN+rVV10", "before_relaxation": {"source": "a calculated one from the Alexandria database", "space_group": "P6_3/mmc", "cell": {"a": 3.044, "c": 13.848}, "sites": [["Cr", "2b", 0, 0, 0.25], ["S", "4f", "1/3", "2/3", 0.1439]]}}, "notes_on_the_results": {"notes": ["Through its 6 S, Cr shares edges with 6 Cr.", "The strongest bonds, judged by their lengths, form layers, and the shortest contact between those is S–S at 3.65 Å.", "Another structure of this formula, one from the Materials Project in space group P-3m1, lies 58 meV per atom below the crystal. That structure has a formation energy of −0.762 eV per atom and 17.2 Å³ per atom, and is listed with 3 atoms in its primitive cell. On its own mesh of k-points, that structure's gap is zero in r²SCAN+rVV10 (a full calculation may find another magnetic order, and a gap that differs by about 1 eV).", "A non-collinear magnetic order, of which none was calculated, is likely to be lower.", "In its magnetic order, a distortion strains the crystal by up to 0.4%, which is averaged out in the structure that is given."]}, "run_times": {"relaxation_and_ground_state": ["The learned potential PET-OMat, first guess at the structure, which DFT may not use (6 atoms): 10 s on 4 vCPUs (AMD EPYC).", "r²SCAN+rVV10 single point, 20 runs: from 6 s (6 atoms, 128 k-points, light settings) to 14 s (24 atoms, 32 k-points, light settings) on 4 vCPUs (AMD EPYC), summing to 3.0 min.", "r²SCAN+rVV10 single point, 8 runs (spin-polarised, light settings): from 6 s (12 atoms, 242 k-points) to 12 s (24 atoms, 108 k-points) on 16 vCPUs (AMD EPYC), summing to 66 s.", "r²SCAN+rVV10 relaxation, 4 runs (6 atoms): from 7 s (300 k-points, 2 steps) to 14 s (300 k-points, 8 steps) on 4 vCPUs (AMD EPYC), summing to 37 s.", "r²SCAN+rVV10 relaxation, 5 runs (spin-polarised): from 9 s (12 atoms, 216 k-points, 2 steps) to 20 s (24 atoms, 48 k-points, 9 steps) on 16 vCPUs (AMD EPYC), summing to 73 s.", "r²SCAN+rVV10 single point with band energies, 3 runs (24 atoms, 108 k-points, spin-polarised): from 16 s (bands at 15 k-points) to 44 s (bands at 88 k-points) on 16 vCPUs (AMD EPYC), summing to 88 s.", "Together these used 76 vCPU-minutes."]}}